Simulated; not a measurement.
{"formula": "NbVS4", "space_group": "Pm", "property": "band gap", "method": {"name": "HSE06, without phonons or spin–orbit coupling", "program": "dft", "known_error": "In our tests on 44 magnetic insulators of 3d metals, HSE06 missed the measured gap, mostly an edge of absorption, by 0.7 eV on average, and was usually too wide."}, "notes": ["Whether the gap is direct is judged in the zone of the magnetic cell, which is twice as large as the crystal's primitive cell and folds its bands.", "HSE06 can open a false gap in a magnetic chalcogenide, pnictide or intermetallic compound of V, Cr, Fe, Co or Ni that is really a metal, or make a real gap far too wide: in one of our tests three times the measured one.", "The remaining notes are on the crystal's structure and ground state.", "r²SCAN+rVV10 can choose the wrong magnetic order, or give one to a crystal that really has none."], "values": {"band_gap_eV": 1.02, "gap_type": "indirect, but nearly direct", "least_direct_gap_eV": 1.04}, "structure": {"cell": {"a": 5.652, "b": 3.274, "c": 6.374, "beta": 107.37}, "sites": [["Nb", "1a", 0, 0, 0], ["V", "1b", 0.4978, 0.5, 0.0003], ["S", "1a", 0.2561, 0, 0.753], ["S", "1a", 0.4228, 0, 0.2478], ["S", "1b", 0.7371, 0.5, 0.748], ["S", "1b", 0.9079, 0.5, 0.2538]], "relaxed_in": "r²SCAN+rVV10", "starting_structure": "a calculated one from the Open Quantum Materials Database"}, "ground_state": {"method": "r²SCAN+rVV10", "program": "dft", "energy_above_hull_meV_per_atom": 39, "band_gap_eV": 0.43, "magnetic_order": "antiferromagnetic"}, "notes_on_the_results": {"notes": ["The remaining notes are on the crystal's structure and ground state.", "The crystal's relaxation began in space group Amm2 with 6 atoms in the primitive cell, and didn't keep that symmetry."]}, "run_times": {"this_property": ["HSE06 single point with band energies (12 atoms, 40 k-points, bands at 11 k-points, spin-polarised): 43 s on 16 vCPUs (AMD EPYC)."]}}